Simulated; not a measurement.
{"formula": "Na2Mg3SnAs4", "space_group": "Cm", "property": "Mössbauer parameters", "of": {"nucleus": "119Sn"}, "method": {"name": "r²SCAN+rVV10", "program": "dft", "known_error": "In our tests its isomer shifts missed 27 measured ones by 0.12 mm/s on average, and its splittings were typically a quarter off, and too large for tin(II)."}, "notes": ["The parameters are for atoms at rest. Velocities are for the γ ray of 23.87 keV. The splitting has the sign of eQVzz, for the excited level's tabulated quadrupole moment Q of −132 mb (Stone, IAEA, INDC(NDS)-0833, 2021).", "The isomer shift is against CaSnO₃ or SnO₂, from the density at the nucleus by a straight line that is fitted to the measured shifts of 27 sites. How well it ranks similar crystals hasn't been tested.", "Spin–orbit coupling is left out, which can move the gradients at and beside Sn. In our tests it moved some heavy elements' by next to nothing, and Bi's in Bi₂Se₃ by over half.", "Where the asymmetry is near 1, the signs and Vzz's axis say little.", "The remaining notes are on the crystal's structure and ground state.", "The ground state's two gaps alone don't show whether spin–orbit coupling has inverted the bands."], "caution": "The crystal's structure or ground state is in some doubt; see the notes after the results.", "values": {"sites": {"Sn": {"isomer_shift_mm_per_s": 1.73, "quadrupole_splitting_mm_per_s": 0.65, "Vzz_1e21_V_per_m2": -6.98, "asymmetry": 0.92, "Vzz_axis": "at 33° to its shortest bond (to As)"}}}, "structure": {"cell": {"a": 16.443, "b": 4.339, "c": 7.544, "beta": 117.13}, "sites": [["Na", "2a", 0, 0, 0], ["Na", "2a", 0.4915, 0, 0.4863], ["Mg", "2a", 0.1606, 0, 0.8122], ["Mg", "2a", 0.2936, 0, 0.6114], ["Mg", "2a", 0.6608, 0, 0.3359], ["Sn", "2a", 0.8018, 0, 0.1446], ["As", "2a", 0.1118, 0, 0.44], ["As", "2a", 0.3585, 0, 0.0164], ["As", "2a", 0.6218, 0, 0.9543], ["As", "2a", 0.8609, 0, 0.5289]], "relaxed_in": "r²SCAN+rVV10", "starting_structure": "a calculated one, made by putting other elements into a structure from the Materials Project or the Crystallography Open Database and relaxing it with the learned potential PET-OMat"}, "ground_state": {"method": "r²SCAN+rVV10", "program": "dft", "energy_above_hull_meV_per_atom": 0, "magnetic_order": "none"}, "notes_on_the_results": {"notes": ["By Löwdin's projections, Sn's valence shell holds 1.32 s and 2.34 p electrons, of which the p orbital along the axis of Vzz holds 0.80 electrons, and the two across it 0.77 each on average. These counts move charge from anions to cations, so they compare only between sites with like neighbours, and to about 0.03 electron. In our tests an imbalance of under 0.2 electron followed the gradient poorly. In a few test crystals an s electron was worth about +3.6 mm/s of shift, and a p electron −0.4.", "The remaining notes are on the crystal's structure and ground state.", "In r²SCAN+rVV10, a gap as narrow as this crystal's is often half the real one, or less."]}, "run_times": {"this_property": ["r²SCAN+rVV10 single point with electric field gradients (10 atoms, 160 k-points): 54 s on 4 vCPUs (Intel Xeon).", "r²SCAN+rVV10 single point (10 atoms, 160 k-points): 69 s on 4 vCPUs (Intel Xeon).", "Together these used 8.2 vCPU-minutes."]}}